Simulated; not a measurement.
{"formula": "Sc10Sn3Te3", "space_group": "P-62m", "property": "magnetic ground state among collinear orders", "method": {"name": "r²SCAN", "program": "dft", "known_error": "On metals with no moment on V to Ni or in an f shell in our tests, it told rightly whether a magnet has a net moment or is an antiferromagnet in 4 of 7, gave moments to 7 of 18 that have no magnetic order, and made weak magnets' moments several times too large. Its competing phases and elements may have used any of our builds. Put on one zero, their energies agreed within 0.13 meV per atom in nine of ten, but about one magnetic run in fifty ended in another state."}, "notes": ["The moments are spins alone, and a site's is that within a sphere whose radius is about 0.4 of its atom's shortest bond.", "A label such as Sc1 counts that element's sites, in the structure's order.", "The values with spin–orbit coupling rest on a further run, with no atom moved and the spins started along c. All the others leave it out.", "The polarisation is averaged over about 0.1 eV.", "r²SCAN can give a metal moments that are too large, or that the real one lacks, and can choose the wrong order."], "caution": "Some of these results are doubtful; see the notes after them.", "structure": {"cell": {"a": 8.479, "c": 5.924}, "sites": [["Sc", "3f", 0.2451, 0, 0], ["Sc", "3g", 0.7534, 0, 0.5], ["Sc", "4h", "1/3", "2/3", 0.2499], ["Sn", "3f", 0.613, 0, 0], ["Te", "3g", 0.3855, 0, 0.5]], "relaxed_in": "r²SCAN", "starting_structure": "a calculated one from the Alexandria database"}, "values": {"magnetic_order": "ferromagnetic", "kind_of_order_is_decided_in_this_method": true, "net_moment_μB_per_formula_unit": 3.39, "magnetisation_T": 0.11, "site_moments_μB": {"Sc1": 0.15, "Sc2": 0.05, "Sc3": 0.42, "Sn": -0.03}, "spin_polarisation_at_fermi_level_percent": 27, "with_spin_orbit": {"sizes_of_spin_moments_μB": {"Sc": {"from": 0.05, "to": 0.41}}, "net_spin_moment_μB_per_formula_unit": 3.31}, "without_it_on_the_same_k_points": {"sizes_of_spin_moments_μB": {"Sc": {"from": 0.05, "to": 0.41}}, "net_spin_moment_μB_per_formula_unit": 3.3}, "list_of_orders": [{"order": "parallel spins", "energy_meV_per_magnetic_atom": 0}, {"order": "spins opposed in none of the other Sc3–Sc3 pairs at 2.96 Å, all of the Sc3–Sc3 pairs at 4.90 Å and all of the bridged Sc3–Sc3 pairs at 5.72 Å (0.3 μB on only 4/7 of the Sc)", "energy_meV_per_magnetic_atom": 7.9}, {"order": "parallel spins (0.4 μB on only 2/7 of the Sc)", "energy_meV_per_magnetic_atom": 23}]}, "ground_state": {"method": "r²SCAN", "program": "dft", "energy_above_hull_meV_per_atom": 36}, "notes_on_the_results": {"notes": ["By their coarse meshes of k-points, the list's energies can be several meV off.", "The pairs that Te bridges at over 140° are Sc–Te–Sc at 5.72 Å (143°).", "This is the lowest state found from 18 collinear starts. The list's distances and energies, per magnetic atom, are from rougher runs with fewer k-points, on the structure relaxed from parallel spins. With the two compared states relaxed and with the full k-points, the best other state lies 8.9 meV per magnetic atom higher. The list leaves out further states, from +24 up. The atoms that count as magnetic here are 2/5 of the Sc."]}}